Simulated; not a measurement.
{"formula": "BaAgI3", "space_group": "C2/m", "property": "Bader charges", "method": {"name": "r²SCAN+rVV10, with Bader's analysis of the density", "program": "our DFT code", "known_error": "In our tests on over 100 crystals, our DFT code's and VASP's mean charges of an element differed by 0.01 e in the median, and by about 0.3 e at most, in perchlorates, where our DFT code's match a calculation with all the electrons."}, "notes": ["Sites are numbered by element in the order of the structure's list, and are given only where an element's atoms differ by 0.05 e or more.", "A Bader charge is not an oxidation state: in a salt it's usually smaller, and in an alloy it also counts how the atoms share the space.", "Our own script averages the atoms' charges, and gives any maximum of the density on a bond between two like atoms of a non-metal or metalloid to those atoms.", "The values leave out spin–orbit coupling.", "The remaining notes are on the crystal's structure and ground state.", "r²SCAN+rVV10 puts Cu's and Ag's filled d levels too high, so such a compound's gap is typically 1 to 2 eV too narrow, and can close.", "With spin–orbit coupling a gap in r²SCAN+rVV10 is usually too narrow, so it needn't be nearer the real one than the gap without."], "structure": {"cell": {"a": 14.896, "b": 10.692, "c": 5.038, "beta": 89.18}, "sites": [["Ag", "4g", 0, 0.1924, 0], ["Ba", "4i", 0.2636, 0, 0.2295], ["I", "4i", 0.1048, 0, 0.7356], ["I", "8j", 0.1409, 0.3067, 0.268]], "relaxed_in": "r²SCAN+rVV10", "starting_structure": "a calculated one from the Alexandria database"}, "values": {"mean_charges_e": {"Ag": 0.35, "Ba": 1.52, "I": -0.62}, "charges_of_unlike_sites_e": {"I1": -0.57, "I2": -0.65}, "mean_basin_volumes_Å3": {"Ag": 24.8, "Ba": 29.1, "I": 46.9}}, "ground_state": {"method": "r²SCAN+rVV10", "program": "our DFT code", "energy_above_hull_meV_per_atom": 43, "magnetic_order": "none"}, "notes_on_the_results": {"notes": ["The basins leave out 3% of the cell, where the density is under 0.001 electrons per bohr³."]}, "run_times": {"this_property": ["Our DFT code, r²SCAN+rVV10 single point with Bader charges (10 atoms, 96 k-points): 20 s on 16 vCPUs (Intel Xeon)."]}}